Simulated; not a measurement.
{"formula": "CaCu2O4", "space_group": "I4_1/amd", "property": "lattice thermal conductivity", "of": {"temperature_K": 300}, "method": {"name": "harmonic phonons by finite displacements in r²SCAN", "program": "Our DFT code for the forces and phonopy 4.13 for the interpolation, with our own scripts for the force constants and sums", "known_error": "In our tests of r²SCAN, 11 of 136 crystals with a measured structure had an imaginary mode, and in 7 crystals whose lowest mode was at 20i to 73i cm⁻¹, VASP's lay within 9 cm⁻¹ of it."}, "notes": ["Wavevectors q are in the reciprocal axes of the conventional cell.", "The remaining notes are on the crystal's structure and ground state.", "In our tests on oxides and fluorides of Cu or Ag that is beyond divalent, the gap in r²SCAN was typically 45 to 65% narrower than HSE06's, which may itself be too wide."], "values": {"conductivity_W_per_m_K": null}, "structure": {"origin_choice": 2, "cell": {"a": 5.434, "c": 12.367}, "sites": [["Ca", "4a", 0, 0.75, 0.125], ["Cu", "8d", 0, 0, 0.5], ["O", "16h", 0, 0.0276, 0.2599]], "relaxed_in": "r²SCAN", "starting_structure": "a calculated one from the Materials Project"}, "ground_state": {"method": "r²SCAN", "program": "our DFT code", "energy_above_hull_meV_per_atom": 138, "magnetic_order": "none"}, "notes_on_the_results": {"notes": ["No conductivity was calculated, since the Boltzmann equation needs every phonon to be real.", "There are imaginary modes at 3 of the 4 wavevectors that were calculated. The lowest calculated mode is 63i cm⁻¹ at the zone-boundary point q = (0, 0, 1). It has 54% of its kinetic energy on Cu, 35% on O and 11% on Ca, and moves the atoms mostly perpendicular to c. O moves furthest. So the crystal would distort at 0 K, unless zero-point motion prevents it. Heat can make such a structure stable, which harmonic phonons can't show.", "The remaining notes are on the crystal's structure and ground state.", "The crystal lies 138 meV per atom above another structure of this formula, one from the Materials Project in space group I4_1/a."]}, "run_times": {"this_property": ["Our DFT code, r²SCAN single point (14 atoms, 288 k-points): 38 s on 4 vCPUs (Intel Xeon).", "Our DFT code, r²SCAN single point, 34 runs: from 20 s (14 atoms, 288 k-points) to 1.7 min (28 atoms, 144 k-points) on 16 vCPUs, summing to 28 min.", "Our DFT code, r²SCAN DFPT permittivity and Born charges with their ground state (14 atoms, 147 k-points, further k-points of its own for the field's response): 18 s on 16 vCPUs (AMD EPYC).", "phonopy, phonon spectrum and thermal properties from given force constants (14 atoms): 5 s on 4 vCPUs (AMD EPYC).", "phonopy, phonon density of states from given force constants (14 atoms): 2 s on 4 vCPUs (AMD EPYC).", "Together these used 7.7 vCPU-hours."]}}